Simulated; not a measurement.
{"formula": "CeNiSn", "space_group": "P6_3/mmc", "property": "magnetic ground state among collinear orders", "method": {"name": "r²SCAN", "program": "dft", "known_error": "On compounds of Ce, Yb and the actinides in our tests, it told rightly whether a magnet has a net moment or is an antiferromagnet in 29 of 41, and gave moments to 30 of 43 that have no magnetic order. Its competing phases and elements may have used any of our builds. Put on one zero, their energies agreed within 0.13 meV per atom in nine of ten, but about one magnetic run in fifty ended in another state."}, "notes": ["The moments are spins alone, and a site's is that within a sphere whose radius is about 0.4 of its atom's shortest bond.", "The values with spin–orbit coupling rest on a further run, with no atom moved and the spins started along c. All the others leave it out. A small change in Ce's spin doesn't show that the coupling matters little.", "A real form can lie above another if it is made at high pressure or temperature. DFT can also misrank two forms, as r²SCAN puts rutile above anatase, and hcp Co above bcc.", "r²SCAN leaves the 4f electron of trivalent Ce at the Fermi level, which can make an insulator a metal. A partly filled 4f shell has several states in r²SCAN, and a calculation can end in one that is up to 0.1 eV per atom above the lowest.", "r²SCAN can give a metal moments that are too large, or that the real one lacks, and can choose the wrong order.", "The moment on Ce is the spin alone, without the orbital moment, which opposes the spin and is usually larger."], "caution": "Some of these results are doubtful; see the notes after them.", "structure": {"cell": {"a": 4.525, "c": 7.622}, "sites": [["Ce", "2a", 0, 0, 0], ["Ni", "2c", "1/3", "2/3", 0.25], ["Sn", "2d", "1/3", "2/3", 0.75]], "relaxed_in": "r²SCAN", "starting_structure": "a calculated one from the Materials Project"}, "values": {"magnetic_order": "antiferromagnetic", "kind_of_order_is_decided_in_this_method": true, "net_moment_μB_per_formula_unit": 0.0, "site_moments_μB": {"Ce": [0.89, -0.89], "Ni": [0.08, -0.08]}, "with_spin_orbit": {"sizes_of_spin_moments_μB": {"Ce": 0.87}}, "without_it_on_the_same_k_points": {"sizes_of_spin_moments_μB": {"Ce": 0.89}}, "list_of_orders": [{"order": "the ground state's order (spins opposed in none of the Ce–Ce pairs at 3.81 Å and 2/3 at 4.52 Å)", "energy_meV_per_magnetic_atom": -9.4}, {"order": "spins opposed in half of the Ce–Ce pairs at 3.81 Å and 2/3 at 4.52 Å", "energy_meV_per_magnetic_atom": -8.3}, {"order": "spins opposed in all of the Ce–Ce pairs at 3.81 Å and 2/3 at 4.52 Å", "energy_meV_per_magnetic_atom": -6.2}, {"order": "spins opposed in half of the Ce–Ce pairs at 3.81 Å and none at 4.52 Å", "energy_meV_per_magnetic_atom": -2.0}, {"order": "parallel spins", "energy_meV_per_magnetic_atom": 0}]}, "ground_state": {"method": "r²SCAN", "program": "dft", "energy_above_hull_meV_per_atom": 80}, "notes_on_the_results": {"notes": ["By their coarse meshes of k-points, the list's energies can be several meV off.", "The crystal lies 80 meV per atom above another structure of this formula, one built by analogy with a form of ThNiSn, in space group F-43m.", "Spins are parallel out to 3.81 Å, and opposed in 2/3 of the Ce–Ce pairs at 4.52 Å and in 2/3 at 5.92 Å. The spins form alternating (100) layers, 3.9 Å apart.", "This is the lowest state found from seven collinear starts. The list's distances and energies, per Ce, are from rougher runs with fewer k-points, on the structure relaxed from parallel spins. With the full k-points, and relaxed only where that promised a gain, this state lies 10.3 meV per Ce below parallel spins. Relaxing this order promised next to no gain, so its structure is the one to which the parallel start relaxed. The list leaves out further states, from −1.4 up."]}}